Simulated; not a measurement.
{"formula": "Hf3Sn2S8", "space_group": "C2/m", "property": "surface energy and band edges", "of": {"face": "(1 0 0)", "termination": "Sn, with 4 S at 2.49 Å beneath it as cut"}, "method": {"name": "r²SCAN on a slab, with HSE06 for the band edges that are marked so", "program": "dft", "known_error": "In our tests on ten faces, ionisation energies were on average 0.4 eV off in HSE06 and 0.8 in r²SCAN, and up to 1.1 and 1.7 too low (MgO), and seven faces' affinities 0.3 and 0.4 eV off on average, and up to 0.9 and 1.2; the surface energy is untested."}, "notes": ["Layers, chains or molecules can stay where the learned potential left them, with forces under the limit, so the outer atoms' moves are unsure.", "The cut isn't flat, but goes round some atoms.", "The cut breaks 12.6 Sn–S (2.66 to 2.72 Å) bonds per nm², for the two new faces together.", "The slab is bare and stoichiometric. A learned potential (PET-OMat) chose its cut and starting positions, from which r²SCAN relaxed it, with its middle held. A reconstruction may have been missed.", "The values leave out spin–orbit coupling."], "caution": "Some of these results are doubtful; see the notes after them.", "values": {"surface_energy_J_per_m2": 0.12, "ionisation_energy_eV": 4.67, "electron_affinity_eV": 3.78, "ionisation_energy_hse06_eV": 4.85, "electron_affinity_hse06_eV": 3.57, "gap_at_face_eV": 0.88, "tensile_surface_stress_averaged_over_directions_N_per_m": -0.1, "outer_atoms_move_out_from_slab_middle_A": {"Sn": -0.98}}, "structure": {"cell": {"a": 14.277, "b": 7.403, "c": 6.442, "beta": 108.07}, "sites": [["Hf", "2a", 0, 0, 0], ["Hf", "4h", 0, 0.2565, 0.5], ["Sn", "4i", 0.2902, 0, 0.8552], ["S", "4i", 0.1021, 0, 0.3994], ["S", "4i", 0.3886, 0, 0.5552], ["S", "8j", 0.1069, 0.2353, 0.8976]], "relaxed_in": "r²SCAN", "starting_structure": "a calculated one from the Alexandria database", "slab": {"atoms": 39, "thickness_A": 20.4, "surface_cell": {"a": 6.44, "b": 7.4, "gamma": 90.0}}}, "ground_state": {"method": "r²SCAN", "program": "dft", "energy_above_hull_meV_per_atom": 64, "magnetic_order": "none"}, "notes_on_the_results": {"notes": ["The face is weakly bound and r²SCAN lacks long-range dispersion forces, so its surface energy may be too low.", "Another cut of this face gives 0.075 J/m².", "The remaining notes are on the crystal's structure and ground state.", "At its size, the gap in r²SCAN is typically 20 to 40% too narrow, by our tests, and can be under half the real one."]}, "run_times": {"this_property": ["The learned potential PET-OMat, first guess at the structure, which DFT may not use (13 atoms): 9 s on 4 vCPUs (AMD EPYC).", "The learned potential PET-OMat, screening and relaxations of candidate slabs, 3 runs (at most 128 atoms): from 70 s (1 face) to 6.5 min (15 faces) on 16 vCPUs (AMD EPYC), summing to 9.5 min.", "r²SCAN relaxation in a fixed cell, 7 runs (cell with vacuum): from 29 s (26 atoms, 12 k-points, 8 steps) to 1.9 min (39 atoms, 8 k-points, 9 steps) on 16 vCPUs, summing to 6.5 min.", "r²SCAN single point, 8 runs (cell with vacuum): from 13 s (26 atoms, 20 k-points) to 87 s (65 atoms, 12 k-points) on 16 vCPUs, summing to 3.8 min.", "r²SCAN single point, 5 runs: from 27 s (13 atoms, 135 k-points) to 52 s (13 atoms, 108 k-points) on 4 vCPUs (Intel Xeon), summing to 2.8 min.", "r²SCAN single point with band energies, 3 runs (cell with vacuum): from 30 s (39 atoms, 20 k-points, bands at 16 k-points) to 62 s (65 atoms, 12 k-points, bands at 17 k-points) on 16 vCPUs, summing to 2.2 min.", "r²SCAN single point with band energies, 2 runs (13 atoms, bands at 1 k-point): 8 s (48 k-points) and 21 s (60 k-points) on 4 vCPUs.", "HSE06 single point with band energies (13 atoms, 48 k-points, bands at 1 k-point): 16 s on 16 vCPUs (AMD EPYC).", "HSE06 single point, 3 runs (cell with vacuum): from 45 s (26 atoms, 9 k-points) to 2.0 min (39 atoms, 4 k-points) on 16 vCPUs, summing to 4.2 min.", "Together these used 7.3 vCPU-hours.", "These runs were for 4 cuts of its faces together."]}}